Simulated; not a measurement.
{"formula": "V6Mo5Ir", "space_group": "Immm", "property": "electric field gradients and quadrupole couplings", "method": {"name": "r²SCAN", "program": "dft", "known_error": "In our tests on 74 crystals, 83 quadrupole couplings of various elements lay typically 10% from the measured ones, and within 25% four times in five, though small ones can be far off."}, "notes": ["Spin–orbit coupling is left out, which can move the gradients at and beside Ir. In our tests it moved some heavy elements' by next to nothing, and Bi's in Bi₂Se₃ by over half."], "caution": "Some of these results are doubtful; see the notes after them.", "structure": {"cell": {"a": 4.312, "b": 6.086, "c": 12.935}, "sites": [["V", "4g", 0, 0.247, 0], ["V", "8l", 0, 0.2513, 0.3329], ["Mo", "2b", 0, 0.5, 0.5], ["Mo", "4i", 0, 0, 0.1671], ["Mo", "4j", 0.5, 0, 0.3359], ["Ir", "2c", 0.5, 0.5, 0]], "relaxed_in": "r²SCAN", "starting_structure": "a calculated one from the Alexandria database"}, "values": {"sites": null}, "ground_state": {"method": "r²SCAN", "program": "dft", "energy_above_hull_meV_per_atom": 7, "magnetic_order": "none"}, "notes_on_the_results": {"notes": ["The gradients are for atoms at rest. Vzz is the tensor's principal value of largest size, in 10²¹ V/m², and η its asymmetry. C_Q is the size of eQVzz/h, for ¹⁹¹Ir, which has spin 3/2 and Q = +816 mb (Stone, IAEA, INDC(NDS)-0833, 2021). A site's number counts its element's sites in the structure's order. None is given as a value, since a gradient at Ir didn't settle.", "The gradient at Ir didn't settle, since its Vzz of about +0.71 changes by 0.21 on a coarser mesh of k-points.", "Vzz at other sites: V1 +0.28, V2 +0.13 (with η = 0.97, so of unsure sign), Mo1 +7.18, Mo2 −0.22, Mo3 −3.61. Vzz at V and Mo2 is unsure, since it changes much with the k-points.", "At another element's site that isn't called unsure, a coarser mesh of k-points may change the gradient by up to a quarter, or by 0.04 × 10²¹ V/m² where it is small."]}, "run_times": {"this_property": ["r²SCAN single point with electric field gradients, 2 runs (12 atoms, 800 eV cutoff): 23 s (540 k-points) and 49 s (1,125 k-points) on 16 vCPUs (AMD EPYC)."]}}